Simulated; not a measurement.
{"what": "Modifying a surface, as before an etch: added HF, on GaN(10-10), with one F on each top Ga and one H on each top N", "coverage": "6 HF molecules in the cell, which is 6.1 per nm², or 1 for each (1×1) cell of the unreconstructed face", "series": "The coverage changes, through 1, 2, 4, 6 and 8 in the cell.", "method": "Plane-wave PAW DFT in our DFT code, with a smooth cutoff centred on 570 eV, a Γ-centred 2×2 mesh, a dipole correction, and Gaussian smearing of 0.02 eV, extrapolated to zero. Slabs and gases were relaxed in r²SCAN+rVV10. RPBE, rev-vdW-DF2 and HSE06 are single points on the r²SCAN+rVV10 structures and lattice, and of those only rev-vdW-DF2 has dispersion. The cell keeps the untreated lattice, so a modified layer can be strained. Energies have no zero-point, thermal or spin–orbit terms, and none is a barrier. Each slab's energy had a search for lower electronic states, spin-polarised ones included (a lighter one in HSE06). Each gas is the lowest of a few shapes, in each functional's own lowest spin, which needn't be the measured ground state.", "starting_surface": "Ga₄₈F₁₂H₁₂N₄₈, over 98.6 Å². The slab was cut from the bulk crystal, with 4 bilayers and the same ending on its back. That and the lowest 2 bilayers are held. The best arrangements from annealing with the learned potential PET-MAD-S were at most 0.01 eV lower in DFT.", "search": "Basin hopping with short anneals, on the learned potentials PET-MAD-XS and PET-MAD-S (1.6), which have no spin, tried 15,639 structures, with the added atoms on the surface, in its bonds and beneath it. From the lowest, 200 more were tried on another learned potential. The lowest structures on like materials and at a neighbouring coverage (after a further search) were also tried here, first on a learned potential. The structure shown was missed by this coverage's own search, and found by a further search from a neighbouring coverage's lowest. The surface's own atoms could move, but none was added or lost. A structure didn't count if a molecule had come off (but for a hydride that hydrogen bonds hold), if two like added atoms had bonded, if one lay among the held atoms, or if it stood over 6 Å above the starting top. DFT calculated 25 of them and relaxed 16, with PET-MAD-S choosing the optimiser's steps. The lowest in this cell needn't be the real surface's form, nor one that it can reach.", "known_errors": "This surface's values haven't been checked against measurements. On elemental metals, r²SCAN+rVV10 overbound 14 measured adatoms by a mean 12% of their bonds (0.41 eV), and RPBE erred by 5%. Against nine measured enthalpies of reactions among main-group gases, the bare electronic energies were off by a mean 2% (0.16 eV) in r²SCAN+rVV10, 8% in RPBE, 5% in rev-vdW-DF2 and 2% in HSE06. Against four of tungsten's fluorides, which also lack spin–orbit coupling, r²SCAN+rVV10 overbound by a mean 7% (0.9 eV). Removal energies haven't been checked against measurements, and aren't etch rates. They can jump by several eV between coverages, with how well the hole heals. Of about 1,600 whose remaining atoms another calculation also reached, a fifth were over 10% lower with the rest in its lowest known form. RPBE's removal energies can be far below the others'. In one test each on Si, TiN and HfO₂, relaxing the slabs in RPBE at its own volume raised them by 1, 5 and 19% (up to 0.65 eV), which closed under a fifth of that difference. A second search, twice as hard and from another seed, ended over 0.05 eV a cell above or below the first in 3 of 78 plain overlayers, and in 33 of 76 rebuilt layers. Those 33 differed by a median 3% of the mean reaction energy (0.04 eV), and four by over 10%. On the same structures and one k-point, VASP differed from our DFT code by a mean 0.7% in both 173 reaction energies (0.01 eV) and 100 removal energies (0.03 eV). Lower structures can still have been missed. A rebuilt layer's shift of levels depends on the structure that its search ended in, which all the methods share. In 76 such layers a second search moved it by a mean 22% (0.24 eV) in r²SCAN+rVV10, and by up to 2 eV, with a change of sign. It moved 78 plain overlayers' shifts by a mean 4%, and seven of those by 0.05 to 0.5 eV.", "lowest_structure_in_r²SCAN+rVV10": "Back bonds broken in the cell: 5 (3 of them to the starting surface's bridging OH, NHₓ or F). Added atoms that lie beneath a neighbour, other than H on N, O or a halogen: 0. Atoms other than H, N, O, S and halogens that lie over 1.2 Å from the starting places that they best match: 1 Ga (up to 2.9 Å; 1 lifted by over 1.5 Å, and at most 2.7). Still whole: 1 of the 6 HF. Formed, and still on the surface: 1 NH₄⁺.", "reaction_energies_eV (negative is downhill)": [{"reaction": "HF(g) → HF(surface, split or whole)", "mean_from_the_starting_surface": {"r²SCAN+rVV10": -0.97, "RPBE": -0.55, "rev-vdW-DF2": -0.82, "HSE06": -0.75}, "methods_on_its_sign": "they agree", "mean_from_4_to_6_in_the_cell": {"r²SCAN+rVV10": -0.98, "RPBE": -0.65, "rev-vdW-DF2": -0.87, "HSE06": -0.81}}], "taking_off_an_atom": {"about": "The energy to take one atom of the surface into the gas, alone or with ligands from within 5 Å. PET-MAD-S ranked up to 12 unlike atoms that have enough within that reach, mostly with only their own and the nearest others, and DFT relaxed what the easiest of those left behind. That had no further search, so each value is an upper bound on its reaction's energy in this cell. A lone atom was taken from a modified site. Bonds and moves are net changes, since a like atom can drop into the hole. Only these products were tried.", "from_this_surface": [{"leaves_as": "GaF₃(g)", "its_unpaired_electrons_in_r²SCAN+rVV10": 0, "energy_eV": {"r²SCAN+rVV10": 2.82, "RPBE": 1.64, "rev-vdW-DF2": 2.36, "HSE06": 2.26}, "methods_on_the_sign": "they agree", "bonds_cut": {"Ga–F": 3, "F–H": 1}, "net_bonds_gained_by_the_rest": {"Ga–F": 1, "F–H": 1}, "its_ligands": "It had 3 of its 3 ligands, but by the net change it left 1 of those behind, and took 1 from other atoms.", "atoms_tried": 1, "largest_move_of_the_rest_Å": 3.13}, {"leaves_as": "NH₃(g)", "its_unpaired_electrons_in_r²SCAN+rVV10": 0, "energy_eV": {"r²SCAN+rVV10": 2.05, "RPBE": 1.62, "rev-vdW-DF2": 1.93, "HSE06": 1.89}, "methods_on_the_sign": "they agree", "bonds_cut": {"N–H": 1}, "net_bonds_gained_by_the_rest": {"F–H": 1}, "its_ligands": "It had 3 of its 3 ligands already.", "atoms_tried": 6, "largest_move_of_the_rest_Å": 1.83, "with_the_rest_in_its_lowest_known_form": {"about": "Another calculation reached a lower structure of the remaining atoms, by taking NH₃ off the surface with added HF (6 in the cell), in another structure of that surface. Getting there from this one may take several hops, which weren't calculated.", "energy_eV": {"r²SCAN+rVV10": 1.9, "RPBE": 1.57, "rev-vdW-DF2": 2.03, "HSE06": 1.74}}}]}, "the_modified_layer": {"about": "All in r²SCAN+rVV10, as means over each group. For the surface's own atoms, two numbers are the values before and after the modification. Bonds are judged by distance. A back bond joins two of the starting surface's atoms, other than H and terminal groups, and counts as broken once it's 25% longer or another atom has gone into it. ICOHP (more negative for a stronger covalent bond, and not a bond energy) and the bond order ICOBI come from our DFT code's own, still provisional projection, and compare only between bonds of the same elements. Bader's charges are left out where their basins are in doubt. Löwdin's depend on the projection, and show only trends. The starting surface already has atoms like the added ones, so which count as added, here and in the structure, goes only by matching their places, and differs from the net change. That also counts any contact that has only slipped across our limit for a bond, with hardly a move.", "added_atoms": [{"atoms": "3 F, bonded to 1 Ga", "height_over_those_Å": 0.59, "Bader_charge_e": -0.76, "Löwdin_charge_e": -0.52, "F–Ga": {"length_Å": 1.804, "ICOHP_eV": -6.07, "ICOBI": 0.55}}, {"atoms": "2 F, bonded to 2 Ga", "height_over_those_Å": 0.99, "Bader_charge_e": -0.77, "Löwdin_charge_e": -0.45, "F–Ga": {"length_Å": 1.952, "range_Å": [1.92, 2.02], "ICOHP_eV": -4.27, "ICOBI": 0.37}}, {"atoms": "1 F, bonded to 1 H", "height_over_those_Å": -0.53, "Bader_charge_e": -0.79, "Löwdin_charge_e": -0.49, "F–H": {"length_Å": 0.972, "ICOHP_eV": -8.77, "ICOBI": 0.59}}, {"atoms": "5 H, bonded to 1 N", "height_over_those_Å": 0.37, "Bader_charge_e": 0.46, "Löwdin_charge_e": 0.35, "H–N": {"length_Å": 1.025, "ICOHP_eV": -8.94, "ICOBI": 0.82}}, {"atoms": "1 H, bonded to 1 F", "height_over_those_Å": 0.53, "Bader_charge_e": 0.75, "Löwdin_charge_e": 0.47, "H–F": {"length_Å": 0.972, "ICOHP_eV": -8.77, "ICOBI": 0.59}}], "net_change_in_the_count_of_F_atoms, by_their_bonds_to_atoms_other_than_H": {"F with 0": 1, "F with 1": 2, "F with 2": 3}, "lowest_and_highest_added_atom_over_the_starting_top_Å": [-1.94, 3.0], "mean_distance_to_the_nearest_like_added_atom_Å": {"F": 2.72, "H": 2.11}, "the_surface's_atoms": [{"atoms": "4 Ga, bonded to 1 F of the added atoms", "rise_Å": 0.07, "Bader_charge_e": [1.75, 1.82], "change_of_Löwdin_charge_e": 0.07, "back_bonds_an_atom": {"before": 3.5, "kept": 3.0, "broken": 0.5}, "kept_back_bonds": {"to": "N", "length_Å": [1.939, 1.95], "ICOHP_eV": [-5.63, -5.53], "ICOBI": [0.658, 0.641]}}, {"atoms": "1 lifted Ga, bonded to 3 F of the added atoms", "rise_Å": 2.74, "Bader_charge_e": [1.8, 2.16], "change_of_Löwdin_charge_e": 0.38, "back_bonds_an_atom": {"before": 3.0, "kept": 0.0, "broken": 3.0}}, {"atoms": "2 N, bonded to 1 H of the added atoms", "rise_Å": -0.02, "Bader_charge_e": [-1.67, -1.51], "change_of_Löwdin_charge_e": 0.05, "back_bonds_an_atom": {"before": 4.0, "kept": 3.0, "broken": 1.0}, "kept_back_bonds": {"to": "Ga", "length_Å": [1.935, 1.949], "ICOHP_eV": [-5.76, -5.58], "ICOBI": [0.67, 0.639]}}, {"atoms": "1 lifted N, bonded to 3 H of the added atoms", "rise_Å": 3.75, "Bader_charge_e": [-1.51, -1.11], "change_of_Löwdin_charge_e": 0.26, "back_bonds_an_atom": {"before": 3.0, "kept": 0.0, "broken": 3.0}}], "broken_back_bonds_in_the_cell": 5, "held_by_hydrogen_bonds_alone": {"NH₄⁺": 1, "HF": 1}}, "levels_eV": {"about": "The edges are the highest filled and lowest empty levels on the mesh, from the vacuum over the top face. The whole slab's are often states of its untreated back, so the upper half's take only levels with a third or more of their weight above about the starting slab's middle, and can jump by 1 eV or more as a level crosses that share. They are a thin slab's, which may be surface states, and aren't the bulk's ionisation energy or electron affinity.", "edges": {"r²SCAN+rVV10": {"before": {"whole_slab": [-8.07, -5.13], "upper_half": [-8.07, -5.13]}, "after": {"whole_slab": [-7.15, -4.18], "upper_half": [-7.15, -4.18]}}, "HSE06": {"before": {"whole_slab": [-8.68, -4.83], "upper_half": [-8.68, -4.83]}, "after": {"whole_slab": [-7.76, -3.88], "upper_half": [-7.76, -3.88]}}}, "rise_of_the_vacuum_level_over_the_held_atoms'_potential": {"r²SCAN+rVV10": -0.93, "RPBE": -0.9, "rev-vdW-DF2": -0.91, "HSE06": -0.93}}, "other_structures": {"others_that_r²SCAN+rVV10_relaxed_to_within_0.01_to_0.2_eV_a_cell": 2, "some_with_other_sites_or_bonds (which needn't be the next lowest)": [{"r²SCAN+rVV10_energy_above_this_one_eV_a_cell": 0.59, "added_atoms": "6 H bonded to 1 N; 2 F bonded to 1 Ga; 2 F bonded to 1 Ga, with at least one of those over 0.6 Å above it; 1 F bonded to 2 Ga; 1 F held by hydrogen bonds alone. Broken bonds of the surface's own: 6."}, {"r²SCAN+rVV10_energy_above_this_one_eV_a_cell": 0.64, "added_atoms": "6 H bonded to 1 N; 2 F bonded to 1 Ga; 2 F bonded to 2 Ga; 1 F bonded to 1 Ga, with at least one of those over 0.6 Å above it; 1 F bonded to 2 Ga, with at least one of those over 0.6 Å above it. Broken bonds of the surface's own: 6."}, {"r²SCAN+rVV10_energy_above_this_one_eV_a_cell": 0.76, "added_atoms": "6 H bonded to 1 N; 3 F bonded to 2 Ga; 2 F bonded to 1 Ga; 1 F bonded to 1 Ga, with at least one of those over 0.6 Å above it. Broken bonds of the surface's own: 6."}]}, "structure": {"about": "Relaxed in r²SCAN+rVV10, in Cartesian Å, and without its 72 deepest atoms.", "cell": [[10.845, 0.0, 0.0], [-4.937, 9.095, 0.0], [0.0, 0.0, 32.0]], "added": ["H 2.11 8.75 17.33", "H 2.40 7.22 16.63", "F 2.53 5.54 16.62", "F 4.71 3.87 16.51", "H 3.26 8.57 16.13", "H 5.50 2.88 15.80", "F 5.96 2.20 15.27", "F 4.16 6.80 15.07", "F 6.92 7.13 14.21", "F 1.96 6.35 12.50", "H 2.31 3.82 12.40", "H 3.96 4.72 12.40"], "others": ["N 2.36 8.25 16.48", "H 1.68 8.46 15.73", "Ga 3.85 5.07 15.48", "F 0.82 8.54 14.37", "F 0.51 2.31 14.37", "F 8.56 0.77 14.37", "F 5.61 4.87 14.31", "F -1.37 6.84 14.28", "F 3.05 4.22 14.10", "H 7.12 3.42 13.71", "H 4.41 1.98 13.69", "H 1.50 0.53 13.67", "H -0.88 5.08 13.67", "H 4.62 8.04 13.63", "Ga -2.39 7.51 12.96", "Ga 5.85 6.13 12.94", "Ga 0.15 2.97 12.77", "Ga 8.22 1.46 12.75", "N 7.33 3.17 12.74", "N 1.73 0.18 12.74", "N -0.72 4.69 12.73", "N 4.52 1.70 12.71", "Ga 0.47 9.07 12.71", "N 4.80 7.75 12.66", "Ga 5.60 3.06 11.87", "Ga 8.38 4.54 11.86", "Ga 2.80 1.51 11.86", "Ga -4.92 9.09 11.85", "N -3.36 6.22 11.84", "N -0.65 7.79 11.83", "N 9.91 1.69 11.83", "N 7.11 0.18 11.81", "N 4.78 4.81 11.80", "Ga 0.18 6.09 11.80", "N 1.81 3.17 11.79", "Ga 3.16 7.65 11.76", "Ga -3.69 6.80 10.03", "N 5.89 2.48 10.03", "N 8.69 3.98 10.02", "N 3.10 0.97 10.02", "N -4.62 8.53 10.02", "N 0.62 5.51 10.02", "Ga -0.93 8.34 10.00", "Ga 4.36 5.31 10.00", "Ga 9.61 2.27 10.00", "Ga 1.56 3.81 9.99", "N 3.41 7.02 9.98", "Ga 6.81 0.77 9.98"]}, "run_times": ["r²SCAN+rVV10 relaxation of the starting surface in our DFT code, with other functionals' single points (120 atoms): 1,355 s on 16 vCPUs (Intel Xeon).", "r²SCAN+rVV10 relaxations of a gas in our DFT code, with other functionals' single points, 3 runs (2 to 4 atoms): 56 to 1,851 s each on 8 vCPUs (AMD EPYC, Intel Xeon).", "relaxations with the treatment undone, on the learned potential PET-MAD-S (1.6): 26 s on 16 vCPUs (AMD EPYC 9755).", "HSE06 single points in our DFT code, from r²SCAN+rVV10's states, 2 runs (120 to 132 atoms): 38 to 88 s each on one H100.", "basin hopping on the learned potentials PET-MAD-XS and PET-MAD-S (1.6), 6 runs (132 atoms): 2,726 to 3,476 s each on 16 vCPUs (AMD EPYC, Intel Xeon).", "random changes to structures, with no calculation: 9 s on 4 vCPUs (AMD EPYC).", "relaxations with a learned potential, and not DFT, 4 runs (132 atoms): 1 to 36 s each on one shared H100.", "r²SCAN+rVV10 relaxations of a coverage's candidates in our DFT code, with other functionals' single points, 3 runs (132 atoms): 953 to 2,117 s each on 16 vCPUs (AMD EPYC, AMD EPYC 9755, Intel Xeon 6975P-C).", "r²SCAN+rVV10 relaxations of the surfaces that products leave behind, in our DFT code, with other functionals' single points (128 atoms): 2,515 s on 16 vCPUs (AMD EPYC 9755)."]}